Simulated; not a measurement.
{"formula": "C16H24CoN2O14S2", "space_group": "P-1", "property": "orbital make-up of the electronic states", "method": {"name": "r²SCAN+rVV10, with Löwdin's projections of the states", "program": "our DFT code", "known_error": "In our tests on 61 crystals, our DFT code and VASP agreed within 0.05 eV on a centre and 1 point on a share nine times in ten, but another choice of orbitals often changes a share by 10 to 60% of itself, and typically moves a centre by 0.1 eV, or by 0.3 for an early metal's d and 0.7 for a metal's p."}, "notes": ["Our DFT code projects the states on free atoms' orbitals, made orthogonal by Löwdin's method, and our own script averages over energy, so counts and shares are approximate.", "A shell's centre is the mean energy of the middle 80% of its filled states, over all its element's atoms, and its marks are the means around their 10% and 90% points. Its count includes its share of the bonds, so a formally empty shell has one too.", "Energies are from the valence-band top, and states are counted down to −12 eV. A shell may have gaps between its marks, so its centre is a mean and needn't be a level. Weight in a distant band can pull a mark far out, and the centre too.", "The shares of the highest filled and the lowest empty state are means over any states that are degenerate with them. Those within 0.3 eV can differ, since a flatter band nearby can outweigh that state.", "The rest of the states lies in shells that aren't named, such as most elements' outer s, or in no orbital, as between the atoms. Most metals' empty p shells aren't projected on, so their neighbours' counts and shares take in part of that weight.", "The remaining notes are on the crystal's structure and ground state.", "Without a U, the gap in r²SCAN+rVV10 of a compound with moments on an open d shell can be several times too narrow.", "r²SCAN+rVV10 can choose the wrong magnetic order, or give one to a crystal that really has none."], "caution": "Some of these results are doubtful; see the notes after them.", "structure": {"cell": {"a": 6.991, "b": 7.547, "c": 11.743, "alpha": 103.96, "beta": 101.6, "gamma": 104.46}, "sites": [["N", "2i", 0.1907, 0.7618, 0.3459], ["H", "2i", 0.0208, 0.8845, 0.1943], ["H", "2i", 0.0536, 0.3772, 0.2779], ["H", "2i", 0.1127, 0.677, 0.9667], ["H", "2i", 0.1193, 0.3789, 0.037], ["H", "2i", 0.1091, 0.1786, 0.4117], ["H", "2i", 0.1835, 0.065, 0.8293], ["H", "2i", 0.3933, 0.8881, 0.5788], ["H", "2i", 0.3904, -0.0062, 0.0943], ["H", "2i", 0.3922, 0.1209, 0.008], ["H", "2i", 0.3806, 0.474, 0.2118], ["H", "2i", 0.4018, 0.5221, 0.8445], ["H", "2i", 0.4549, 0.6935, 0.7131], ["Co", "1a", 0, 0, 0], ["C", "2i", 0.1385, 0.444, 0.3733], ["C", "2i", 0.1703, 0.3337, 0.4487], ["C", "2i", 0.2202, 0.6437, 0.4222], ["C", "2i", 0.2853, 0.4206, 0.5719], ["C", "2i", 0.3318, 0.7331, 0.5442], ["C", "2i", 0.3656, 0.622, 0.6189], ["C", "2i", 0.4441, 0.6694, 0.1096], ["C", "2i", 0.4848, 0.4325, 0.8017], ["O", "2i", 0.0101, 0.2822, 0.0511], ["O", "2i", 0.0405, 0.0238, 0.8321], ["O", "2i", 0.0994, 0.6833, 0.2353], ["O", "2i", 0.2567, 0.9377, 0.3911], ["O", "2i", 0.2931, 0.5698, 0.0194], ["O", "2i", 0.3265, 0.0854, 0.069], ["O", "2i", 0.4589, 0.1554, 0.8719], ["S", "2i", 0.3199, 0.2655, 0.6571]], "relaxed_in": "r²SCAN+rVV10", "starting_structure": "a measured one from the Crystallography Open Database"}, "values": {"filled_shells": {"N 2p": {"electrons_per_atom": 1.9, "centre_eV": -8.99, "lower_mark_eV": -9.7, "upper_mark_eV": -7.2}, "H 1s": {"electrons_per_atom": 0.5, "centre_eV": -7.39, "lower_mark_eV": -10.1, "upper_mark_eV": -4.1}, "Co 3d": {"electrons_per_atom": 7.2, "centre_eV": -1.67, "lower_mark_eV": -5.3, "upper_mark_eV": 0.0}, "C 2p": {"electrons_per_atom": 2.6, "centre_eV": -5.85, "lower_mark_eV": -9.9, "upper_mark_eV": -2.3}, "O 2p": {"electrons_per_atom": 4.7, "centre_eV": -5.1, "lower_mark_eV": -9.2, "upper_mark_eV": -2.4}, "S 3p": {"electrons_per_atom": 3.8, "centre_eV": -3.62, "lower_mark_eV": -7.5, "upper_mark_eV": -0.8}}, "shares_within_0.3_eV_of_the_valence_band_top_percent": {"Co 3d": 95, "O 2p": 3, "H 1s": 1, "the rest": 1}, "shares_within_0.3_eV_of_the_conduction_band_bottom_percent": {"O 2p": 38, "C 2p": 28, "N 2p": 25, "S 3p": 5, "H 1s": 1, "the rest": 3}, "shares_of_the_highest_filled_state_percent": {"Co 3d": 95, "O 2p": 4, "H 1s": 1, "the rest": 1}, "shares_of_the_lowest_empty_state_percent": {"O 2p": 37, "C 2p": 30, "N 2p": 24, "S 3p": 5, "H 1s": 1, "the rest": 3}, "other_spins_edge_below_the_valence_band_top_eV": 0.59, "other_spins_edge_above_the_conduction_band_bottom_eV": 0.0, "top_and_bottom_have_opposite_spins": true}, "ground_state": {"method": "r²SCAN+rVV10", "program": "our DFT code", "energy_above_hull_meV_per_atom": 266, "magnetic_order": "ferromagnetic", "kind_of_order_is_decided_in_this_method": false}, "notes_on_the_results": {"notes": ["What a shell has below the lowest energy that is counted, as in the 2s bands of N, O and F, is left out, so its count can be short. That limit may run through a band here, so the marks and centres of H 1s may depend on it.", "The remaining notes are on the crystal's structure and ground state.", "Its volume ends 6% smaller than in the measured structure from which it began. The calculation leaves out thermal and zero-point expansion.", "The magnetic order is undecided, since the lowest states are too close to rank with confidence."]}, "run_times": {"this_property": ["Our DFT code, r²SCAN+rVV10 single point with density of states (59 atoms, 48 k-points, 360-point k-mesh for the density of states, spin-polarised): 12 min on 16 vCPUs (AMD EPYC)."]}}